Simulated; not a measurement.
{"formula": "TiS2", "space_group": "R-3m", "property": "point defect", "of": {"defect": "F on S's site"}, "method": {"name": "r²SCAN+rVV10 supercell at one k-point, searched from several starting structures in PBEsol, corrected for its size, and set against HSE06's band edges", "program": "VASP 6.6.1, with our DFT code for the band edges and the permittivity, and pydefect 0.10.1 for the correction", "known_error": "Twenty donors' levels were 0.15 eV from measured ones on average, but the seven deeper than 0.1 eV were 0.4 off and the worst 1.4; formation energies were 0.5 eV off for Schottky and Frenkel pairs, nearly all in halides, and a like calculation of neutral oxygen vacancies was 0.8 eV off."}, "notes": ["Charges from +1 to −1 were calculated, in a supercell of 48 atoms whose images lie 10.1 Å apart. There, at one mean-value k-point, away from Γ, VASP relaxed eight defect structures with PBEsol, and then, with r²SCAN+rVV10, the best at each charge that the defect held. A relaxation stops, often at its first step in the second functional, once it is predicted to gain under 4 meV more in the first or 8 meV in the second, and that gain is counted. One that runs out of steps may have up to 50 meV left. The size correction (after Kumagai and Oba) uses a static permittivity of 6 to 130 by axis.", "F₂ is taken as no richer than at 1000 K and 1 bar, and all else is at 0 K.", "Only the nearest neighbours are listed, so longer bonds may be left out."], "caution": "Some of these results are doubtful; see the notes after them.", "structure": {"cell": {"a": 3.41, "c": 18.91}, "sites": [["Ti", "3a", 0, 0, 0], ["S", "6c", 0, 0, 0.4076]], "relaxed_in": "r²SCAN+rVV10", "starting_structure": "a calculated one from the Materials Project"}, "values": {"host_band_gap_eV": 0.66, "stable_charges": [1, 0], "transition_levels": [{"charges": "+1/0", "above_valence_band_eV": 0.65, "below_conduction_band_eV": 0.0, "kind": "shallow donor"}], "formation_energy_with_fermi_level_at_valence_band_top_eV": {"+1": 0.17, "0": 0.82}, "formation_energy_with_fermi_level_in_mid_gap_eV": 0.5, "growth_for_these_energies": {"favours_the_defect": "most", "chemical_potentials_from_elements_at_0_K_eV": {"F": -3.55, "S": -0.2}, "in_equilibrium_with": ["solid Ti₁₃S₂₄ from the Materials Project", "solid TiF₄ from our own calculations"]}}, "ground_state": {"method": "r²SCAN+rVV10", "program": "our DFT code", "energy_above_hull_meV_per_atom": 27, "magnetic_order": "none"}, "notes_on_the_results": {"notes": ["Aligned by the mean electrostatic potential, HSE06's valence-band top lies 0.19 eV below r²SCAN+rVV10's, and its conduction-band bottom 0.31 eV above r²SCAN+rVV10's, whose gap is 0.16 eV with the supercell's settings. Unless it is said below, a deep level stays put while those edges move, so its depth changes by that edge's shift.", "The level (+1/0) is shallow: no deeper state of its electron was found by a search that began in PBEsol, and a hydrogen-like model with a calculated band mass of 0.64 free-electron masses binds it by under 0.01 eV.", "At a charge of +1, it has 3 Ti at 2.21 Å, where S had 3 Ti at 2.42 Å, and lies 0.6 Å off the site.", "At a charge of −1 the extra electrons spread widely from each of the search's usual starting structures that settled in PBEsol, whose conduction band lies too low. So four distorted starting structures were relaxed again at a k-point where that band lies 0.18 eV higher. None gave a settled structure with those electrons localised in the gap. A DX centre isn't ruled out.", "The remaining notes are on the crystal's structure and ground state.", "The crystal's relaxation moved far from the starting structure.", "The crystal lies 27 meV per atom above another structure of this formula, one from the Materials Project in space group P-3m1.", "In r²SCAN+rVV10, a gap as narrow as this crystal's is often half the real one, or less."]}, "run_times": {"this_property": ["Our DFT code, r²SCAN single point, 2 runs (3 atoms): 5 s (196 k-points) and 6 s (722 k-points) on 4 vCPUs (AMD EPYC).", "Our DFT code, r²SCAN single point with band energies, 3 runs (3 atoms, 432 k-points): from 5 s (bands at 8 k-points) to 7 s (bands at 214 k-points) on 4 vCPUs (AMD EPYC), summing to 17 s.", "Our DFT code, HSE06 single point with band energies (3 atoms, 256 k-points, bands at 1 k-point): 15 s on 16 vCPUs (AMD EPYC).", "Our DFT code, HSE06 single point (3 atoms, 256 k-points): 9 s on 16 vCPUs (AMD EPYC).", "Our DFT code, r²SCAN DFPT Γ-point phonons, permittivity and Born charges with their ground state (3 atoms, 722 k-points, 3,136-point k-mesh for the density and further k-points of its own for the field's response): 26 s on 16 vCPUs (AMD EPYC).", "pydefect, finite-size charge corrections, 7 runs: 2 to 4 s each on 4 vCPUs (AMD EPYC), summing to 23 s.", "Its runs, timed or not, include those on the perfect crystal, and any on an element, but not those behind its hull of competing phases."]}}